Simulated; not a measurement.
{"formula": "CrNb2Se2S4", "space_group": "Pm", "property": "magnetic ground state among collinear orders", "method": {"name": "r²SCAN+rVV10", "program": "dft", "known_error": "On metals of V to Ni other than oxides and halides in our tests, it told rightly whether a magnet has a net moment or is an antiferromagnet in 82 of 96, made strong magnets' net moments 14% too large on average, and gave moments to 13 of 22 that have no magnetic order. Its competing phases and elements may have used any of our builds. Put on one zero, their energies agreed within 0.13 meV per atom in nine of ten, but about one magnetic run in fifty ended in another state."}, "notes": ["The moments are spins alone, and a site's is that within a sphere whose radius is about 0.4 of its atom's shortest bond.", "A label such as Cr2 counts that element's sites, in the structure's order.", "Plain r²SCAN's moments in the antiferromagnetic metals that we tested were about right where the measured ones are large, but 1 to 2 μB too high where those are about 2 μB or less. Plain r²SCAN also gives moments, small or large, to many metals that have no magnetic order.", "Without a U, r²SCAN+rVV10 can turn an insulating sulfide or selenide with moments into a metal, as r²SCAN did GaV₄S₈ in our tests, though most such metals had no gap in HSE06 either."], "caution": "Some of these results are doubtful; see the notes after them.", "structure": {"cell": {"a": 5.781, "b": 3.339, "c": 18.759, "beta": 95.95}, "sites": [["Cr", "1a", 0, 0, 0], ["Cr", "1b", 0.4964, 0.5, 1], ["Nb", "1a", 0.2133, 0, 0.6637], ["Nb", "1a", 0.7756, 0, 0.3325], ["Nb", "1b", 0.2775, 0.5, 0.3325], ["Nb", "1b", 0.7114, 0.5, 0.6637], ["Se", "1a", 0.3024, 0, 0.9163], ["Se", "1a", 0.3588, 0, 0.0837], ["Se", "1b", 0.8053, 0.5, 0.9167], ["Se", "1b", 0.8614, 0.5, 0.0833], ["S", "1a", 0.0804, 0, 0.2492], ["S", "1a", 0.1363, 0, 0.4159], ["S", "1a", 0.8526, 0, 0.5805], ["S", "1a", 0.9085, 0, 0.7472], ["S", "1b", 0.3522, 0.5, 0.5799], ["S", "1b", 0.4086, 0.5, 0.7477], ["S", "1b", 0.5803, 0.5, 0.2487], ["S", "1b", 0.6366, 0.5, 0.4164]], "relaxed_in": "r²SCAN+rVV10", "starting_structure": "a calculated one from the Alexandria database"}, "values": {"magnetic_order": "antiferromagnetic", "kind_of_order_is_decided_in_this_method": true, "net_moment_μB_per_formula_unit": 0.0, "site_moments_μB": {"Cr2": [2.32, -2.32], "Cr1": [2.23, -2.23], "Nb3": [0.11, -0.11], "Nb2": [0.42, -0.42], "Nb4": [0.12, -0.12], "Nb1": [0.42, -0.42], "Se4": [0.21, -0.21], "Se2": [0.09, -0.09], "Se3": [0.21, -0.21], "Se1": [0.09, -0.09]}, "list_of_orders": [{"order": "the ground state's order (spins opposed in 1/3 of the Cr–Cr pairs at 3.34 Å, all of the Nb–Nb pairs at 6.46 Å, none of the Cr–Nb pairs at 6.50 Å, all at 6.55 Å and none at 6.57 Å)", "energy_meV_per_magnetic_atom": -32}, {"order": "spins opposed in 2/3 of the Cr–Cr pairs at 3.34 Å (0.1 μB on Nb)", "energy_meV_per_magnetic_atom": -16.3}, {"order": "parallel spins (0.4 μB on Nb)", "energy_meV_per_magnetic_atom": 0}, {"order": "Cr opposed to Nb (spins opposed in none of the Cr–Cr pairs at 3.34 Å, none of the Nb–Nb pairs at 6.46 Å, none at 6.48 Å, all of the Cr–Nb pairs at 6.50 Å, all at 6.55 Å and all at 6.57 Å) (0.4 μB on Nb)", "energy_meV_per_magnetic_atom": 1.4}]}, "ground_state": {"method": "r²SCAN+rVV10", "program": "dft", "energy_above_hull_meV_per_atom": 98}, "notes_on_the_results": {"notes": ["By their coarse meshes of k-points, the list's energies can be several meV off.", "The crystal's structure is within 0.1 Å of space group R3m.", "The crystal's relaxation began in space group P3m1 with 9 atoms in the primitive cell, and didn't keep that symmetry.", "Spins are opposed in all of the Cr1–Cr2 pairs at 3.32 Å and in none of the Cr1–Cr1 pairs at 3.34 Å.", "This is the lowest state found from 44 collinear starts. The list's distances and energies, per magnetic atom, are from rougher runs with fewer k-points, on one structure close to the final one. With the two compared states relaxed and with the full k-points, this state lies 27 meV per magnetic atom below parallel spins. The list leaves out further states, from +2.4 up. The atoms that count as magnetic here are all of the Cr and half of the Nb.", "Parallel spins gain 46 meV per magnetic atom on leaving the crystal's symmetry, under which the electrons share a degenerate level's orbitals equally. That comes from filling some of those orbitals rather than others, together with the distortion, and mostly from the filling if the atoms hardly move. The comparison of the orders allows for it."]}}